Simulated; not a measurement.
{"formula": "HgIn8", "space_group": "I4/mmm", "property": "plasma frequency and Fermi velocity", "method": {"name": "r²SCAN", "program": "The DFT code and BoltzTraP2 26.3.1", "known_error": "In our tests on 28 metals, its plasma frequencies missed the measured ones by 13% in the median and were mostly too high, most of all in the magnets Fe and FeSn, at 1.7 and 2.6 times the measured."}, "notes": ["The sums over the Fermi surface are at 300 K, without spin–orbit coupling. The plasma frequency is Drude's, unscreened. All electrons are taken to have one mean free path λ, which isn't calculated. Correlations that make electrons heavier are left out."], "caution": "Some of these results are doubtful; see the notes after them.", "structure": {"cell": {"a": 9.761, "c": 4.89}, "sites": [["Hg", "2a", 0, 0, 0], ["In", "8h", 0.3348, 0.3348, 0], ["In", "8i", 0.3308, 0, 0]], "relaxed_in": "r²SCAN", "starting_structure": "a calculated one from the Alexandria database"}, "values": {"plasma_frequency_eV": 9.21, "rms_fermi_velocity_1e5_m_per_s": 14.3, "resistivity_times_mean_free_path_1e-16_ohm_m2": 8.69, "lowest_plasma_frequency_eV": 9.13, "highest_plasma_frequency_eV": 9.38, "resistivity_times_mean_free_path_along_best_axis_1e-16_ohm_m2": 8.37, "resistivity_times_mean_free_path_along_worst_axis_1e-16_ohm_m2": 8.85}, "ground_state": {"method": "r²SCAN", "program": "dft", "energy_above_hull_meV_per_atom": 24, "magnetic_order": "none"}, "notes_on_the_results": {"notes": ["The plasma frequency is 9.13 eV in the ab plane and 9.38 along c, with a root mean square of 9.21. On their own k-mesh, these sums have 0.41 states per eV and atom at the Fermi level.", "The resistivity times λ is 8.85 × 10⁻¹⁶ Ω m² in the ab plane and 8.37 along c, with a harmonic mean of 8.69.", "A check of the slopes at some points suggests that the interpolation makes the plasma frequency about 4% too low."]}, "run_times": {"this_property": ["r²SCAN single point with band energies (9 atoms, 180 k-points, bands at 42 k-points): 15 s on 4 vCPUs (Intel Xeon).", "r²SCAN single point with band energies, 18 runs (9 atoms, 180 k-points): from 12 s (bands at 110 k-points) to 2.3 min (bands at 2,065 k-points) on 16 vCPUs, summing to 16 min.", "BoltzTraP2, band interpolation and Boltzmann transport, 5 runs (9 atoms, 8 bands): from 11 s (42 irreducible k-points) to 34 s (1,595 irreducible k-points) on 4 vCPUs (AMD EPYC), summing to 82 s.", "BoltzTraP2, band interpolation and Boltzmann transport, 2 runs (9 atoms, 8 bands): 2.1 min (4,305 irreducible k-points) and 14 min (12,390 irreducible k-points) on 32 vCPUs.", "Together these used 13 vCPU-hours."]}}